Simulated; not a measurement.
{"title": "A matched pair for the selective deposition of Mo: MoO₂Br₂, with no inhibitor, on TiN(100) and on SiO₂", "precursor": "MoO₂Br₂ [dibromodioxomolybdenum]", "co-reactant": "H₂ [hydrogen]", "series": ["Selective deposition: MoO₂Br₂ [dibromodioxomolybdenum], with no inhibitor, on two surfaces. The first is each member in turn, and the second is amorphous SiO₂ with 4.1 OH per nm²", "Selective deposition: each precursor, with no inhibitor, on two surfaces. The first is bare TiN(100), and the second is amorphous SiO₂ with 4.1 OH per nm²"], "method": "Plane-wave PAW DFT, on periodic slabs. Learned potentials quenched any glass and proposed the poses and paths, and r²SCAN+rVV10 refined the lowest, so it gives the structures, bond lengths and charges. The other functionals' energies are single points on those structures, with hybrids only where the slab has a gap. A lower pose or path may exist, and only a few sorts of first reaction were searched.", "known_errors": "Such calculations failed our test of whether they predict a measured selectivity. A kinetic rule, which we fixed beforehand, turned their energies into a call of growth on one surface, on the other, or with no selectivity. It was right for 22 of 50 published cases (44%), where always saying “no selectivity” is right for 25. Of the 25 selective cases it got 6 and had 3 backwards, and it called 9 of the other 25 selective. Where all the functionals agreed it was right for 19 of 38. On 24 further cases it got 11, as does that same guess. This tests the slabs, the energies and that rule together, and says nothing of any one energy's accuracy. The simpler comparisons of rates that are given here weren't tested themselves, and neither they nor the methods' agreement should be read as a forecast of whether or where a film grows. Each surface is one small, ideal patch, which is taken to stay as it is. A rate is that of the most reactive site that was found, however scarce, so a face with few such sites can seem as reactive as one with many. Steps, grain boundaries, dirt, later reactions, the precursor's decomposition in the gas and the growth of nuclei are left out, so a ratio of first steps' rates isn't a film's selectivity. This method's transition states missed our check against measurements: r²SCAN+rVV10 put 18 of 19, mostly of small molecules on silicon and metals, lower against the gas than experiments do, and was off by 0.38 eV on average (76% of their mean size, or 3.7 decades in a rate at 250 °C), and rev-vdW-DF2 by 0.30 eV (59%). A second check judged r²SCAN+rVV10's mean errors by pass marks that we fixed beforehand. Its measurements are mostly of small molecules, and its desorptions mostly of weakly bound ones, near 200 K. The 55 free-energy barriers to desorption from metals were 22% off, mostly too high, which passes, but is no better than guessing one value for all (rev-vdW-DF2 was 30% off, mostly too low, and misses). Without Au and Ag r²SCAN+rVV10's error is 32%, which would miss. The 31 on bare oxides and graphite were 18% off, which passes (rev-vdW-DF2 was 29% off, and misses). The 20 prefactors of desorption were 1.5 decades off, mostly too high, which only just passes, but is no better than guessing one value for all. The 16 free-energy barriers to a first reaction on metals were 26% off, mostly too low, which misses (rev-vdW-DF2 was 26% off, mostly too low, and misses). The 14 free-energy barriers to a layer's decomposition on metals were 51% off, mostly too high, which misses, and is no better than guessing one value for all (rev-vdW-DF2 was 50% off, and misses). The worst was four times too high, in a perfect layer that left its fragments no free site, and 3 more layers gave no value. The 10 chances that a precursor reacts at a collision were 4.2 decades off, too high in 8, which misses, and is no better than guessing one value for all (rev-vdW-DF2 was 4.0 decades off, too high in 8, and misses). About half of those references are our estimates from the dose that saturates a face, whereas the calculation is for its best site. The 12 chances that H₂ or CH₄ reacts at a collision with a metal were 1.6 decades off, too high in 12, which passes (rev-vdW-DF2 was 1.0 decades off, too high in 10, and passes). The 43 full layers' densities were 27% off, which misses. On metals the outcome was right for 42 of 43 molecules that react on heating, and 18 of 27 that leave whole, which misses. Another 5 of its slowest cases hadn't ended. No rate was checked for a precursor of Mo, Ru or Hf, on a native oxide, or for any precursor on a layer. The SiO₂ slab isn't in its lowest form. The values here count from the slab as it was prepared, unless they say otherwise.", "definitions": "Energies are electronic ones, in eV, with no zero-point term. A binding energy, a top and a reaction energy count from the surface and the molecule apart, and are negative where they lie lower. A reaction's top is its highest saddle, or what stands in for one, and its products may lie higher still. Its barrier is that top above the whole molecule's bound state, as it's given. No barrier was searched between that state and the gas or a path's start, so the desorption barrier is taken as the binding's size. A reaction's values are those of the site where its path was followed, and its product may lie lower at another. A table of the fastest reaction's rates takes each method's own fastest at each temperature. A star marks what is bound to the surface, and ·H a molecule or ligand that has taken up a hydrogen.", "rates": {"about": "Rates are by transition-state theory, from each named method's energies on r²SCAN+rVV10's structures, with a value for each temperature. The spread is the range of the methods' logarithms. rev-vdW-DF2 and optB88-vdW are close kin, so their agreement shows little. Gases are ideal, with their translation, rigid rotation, symmetry number and spin. Calculated vibrations are r²SCAN+rVV10's harmonic ones, of the whole molecule and of the surface's light atoms that it engages. A small imaginary one counts as real, and any under 50 cm⁻¹ is raised to that. Estimated vibrations come from a rule of ours, which turns a gas's rigid motions into soft vibrations and is fitted to calculated ones, so their prefactors are only typical ones. On 919 calculated states, most of them outside that fit, it misses the free energy's thermal part by 12% on average (about 13-fold in a rate at 280 °C), and by far more with bulky ligands, so it's shifted to match a like calculated state where there is one. Where H₂ meets a precursor's fragment, the estimate for a top or an added product is instead the median of the like calculated ones, which misses those by 7% on average. Every site is taken to cover 0.2 nm², to match the calculated one, to ignore its neighbours and to trap each molecule that strikes it while it's empty. Desorption follows from that by detailed balance. “At once” marks a constant over kT/h, about 10¹³ s⁻¹, where this theory fails and no spread is given. A reaction's rate is how fast an unreacted site is converted for good, if that were its only reaction. A product can fall back until its by-product leaves, or until a further step uses it up, which is assumed to take a second. Only the time that a site spends unreacted is counted, so a rate can exceed that step's. An H atom that splits off an arriving molecule on a metal is assumed not to return. The rate includes the wait for a molecule, so it can't exceed the collisions, and methods that all reach that limit may still differ on the barrier. Tunnelling, other conformers and a weakly bound molecule's free gliding are left out, so the spread isn't the whole error. These are single steps on an ideal face, and not rates of growth.", "celsius": [250, 400, 550], "pressures_Pa": {"precursor": 10, "co-reactant": 100}}, "surfaces": {"TiN(100)": {"is": "bare TiN(100)", "work_function_eV": {"r²SCAN+rVV10": 2.79}}, "SiO₂": {"is": "amorphous SiO₂ with 4.1 OH per nm²", "note": "This is one patch of 1.5 nm² of one glass, whose sites differ from each other and from other patches'. It has strained small rings, and hollows about 5 Å deep.", "slab's_band_edges_from_the_vacuum_eV": {"r²SCAN+rVV10": {"highest_filled": -8.15, "lowest_empty": -1.93}, "HSE06-D3(BJ)": {"highest_filled": -9.09, "lowest_empty": -1.75}}}}, "precursor_on_the_clean_surfaces": {"TiN(100)": {"cell": "1.16 nm², 104 atoms before the gas, 3×3 k-points and 540 eV", "whole_molecule": {"held_by": "2 bonds between its O and the face's Ti, 1 bond between its Mo and the face's N and 2 bonds between its Br and the face's Ti", "shortest_distances_Å": {"its O to the face's Ti": 1.9, "its Mo to the face's N": 2.03, "its Br to the face's Ti": 2.62}, "its_most_stretched_bond": "Mo–Br, by 12%", "bader_charge_of_the_bound_molecule_e": -1.55, "binding_energy_eV": {"r²SCAN+rVV10": -4.87, "rev-vdW-DF2": -4.15, "optB88-vdW": -4.35, "spread": "0.72 eV (15%)"}, "vibrations": "calculated", "desorption": {"log10_prefactor_per_second_at_400_C": 18.5, "log10_rate_constant_per_second": {"r²SCAN+rVV10": [-27.2, -17.0, -10.6], "rev-vdW-DF2": [-20.3, -11.6, -6.2], "optB88-vdW": [-22.2, -13.1, -7.4], "spread": [6.9, 5.4, 4.4]}}}, "fastest_reaction_by_r²SCAN+rVV10_at_400_C": {"equation": "MoO₂Br₂ → MoO₂Br* + Br*", "doubts": ["Some of these results are doubtful; see the notes after them."], "sort": "scission of its Mo–Br bond", "lengths_at_its_top_Å": {"Mo–Br, parting": 4.06}, "bader_charge_of_the_gas's_atoms_at_its_end_e": -1.63, "barrier_eV": {"r²SCAN+rVV10": 0.67, "rev-vdW-DF2": 0.67, "optB88-vdW": 0.64, "spread": "0.03 eV (4%)"}, "top_eV": {"r²SCAN+rVV10": -4.2, "rev-vdW-DF2": -3.48, "optB88-vdW": -3.71, "spread": "0.72 eV (17%)"}, "reaction_energy_eV": {"r²SCAN+rVV10": -4.33, "rev-vdW-DF2": -3.59, "optB88-vdW": -3.83, "spread": "0.74 eV (17%)"}, "vibrations": "calculated", "log10_prefactor_per_second_at_400_C": 12.6, "notes_on_the_results": {"doubts": ["By r²SCAN+rVV10 at 400 °C its product mostly falls back, so its rate rests on the assumed further step, and would be higher if that is quicker."]}}, "log10_rate_of_the_fastest_reaction_per_site_per_second": {"r²SCAN+rVV10": [-4.6, -3.5, -2.7], "rev-vdW-DF2": [-4.9, -3.7, -2.9], "optB88-vdW": [-4.5, -3.4, -2.7], "spread": [0.4, 0.3, 0.2]}}, "SiO₂": {"cell": "1.45 nm², 101 atoms before the gas, 1×1 k-points and 540 eV", "whole_molecule": {"held_by": "2 hydrogen bonds between its O and the face's H", "shortest_distances_Å": {"its O to the face's H": 1.87}, "bader_charge_of_the_bound_molecule_e": 0.04, "binding_energy_eV": {"r²SCAN+rVV10": -0.89, "rev-vdW-DF2": -0.82, "optB88-vdW": -1.07, "HSE06-D3(BJ)": -1.15, "ωB97M-V": -0.86, "spread": "0.33 eV (37%)"}, "vibrations": "calculated", "desorption": {"log10_prefactor_per_second_at_400_C": 17.6, "log10_rate_constant_per_second": {"r²SCAN+rVV10": [10.3, 11.9, 12.9], "rev-vdW-DF2": [10.9, 12.4, "at once"], "optB88-vdW": [8.6, 10.6, 11.8], "HSE06-D3(BJ)": [7.8, 10.0, 11.4], "ωB97M-V": [10.6, 12.1, 13.1], "spread": [3.1, 2.4, null]}}}, "fastest_reaction_by_r²SCAN+rVV10_at_400_C": {"equation": "O–H* + MoO₂Br₂ → O–MoO₂Br* + HBr", "sort": "exchange of its Br with the face's O–H", "lengths_at_its_top_Å": {"O–H, parting": 1.15, "H–Br, forming": 1.75, "Mo–O, forming": 2.05}, "barrier_eV": {"r²SCAN+rVV10": 0.84, "rev-vdW-DF2": 0.97, "optB88-vdW": 1.07, "HSE06-D3(BJ)": 1.09, "ωB97M-V": 0.87, "spread": "0.25 eV (30%)"}, "top_eV": {"r²SCAN+rVV10": -0.05, "rev-vdW-DF2": 0.15, "optB88-vdW": 0.01, "HSE06-D3(BJ)": -0.06, "ωB97M-V": 0.01, "spread": "0.21 eV"}, "reaction_energy_with_the_by_product_in_the_gas_eV": {"r²SCAN+rVV10": 0.16, "rev-vdW-DF2": 0.26, "optB88-vdW": 0.13, "HSE06-D3(BJ)": 0.12, "ωB97M-V": 0.05, "spread": "0.21 eV (131%)"}, "desorption_barrier_of_the_by_product_eV": {"r²SCAN+rVV10": 0.38, "rev-vdW-DF2": 0.34, "optB88-vdW": 0.39, "HSE06-D3(BJ)": 0.4, "ωB97M-V": 0.32, "spread": "0.08 eV (21%)"}, "vibrations": "calculated", "log10_prefactor_per_second_at_400_C": 12.6}, "log10_rate_of_the_fastest_reaction_per_site_per_second": {"r²SCAN+rVV10": [-0.5, -0.7, -0.7], "rev-vdW-DF2": [-2.4, -2.1, -1.9], "optB88-vdW": [-1.0, -1.1, -1.0], "HSE06-D3(BJ)": [-0.4, -0.6, -0.7], "ωB97M-V": [-1.1, -1.1, -1.1], "spread": [2.0, 1.5, 1.2]}, "other_reactions": [{"equation": "O–H* + MoO₂Br₂ → O–MoOBr₂(OH)*", "r²SCAN+rVV10": {"top_eV": -0.3, "reaction_energy_eV": -0.39}, "notes_on_the_results": {"doubts": ["At 400 °C its product mostly falls back."]}}]}}, "co_reactant_on_the_clean_surface": {"TiN(100)": {"cell": "1.16 nm², 104 atoms before the gas, 3×3 k-points and 510 eV", "whole_molecule": {"held_by": "no bond or hydrogen bond, going by distances", "shortest_distances_Å": {"its H to the face's Ti": 2.24}, "bader_charge_of_the_bound_molecule_e": -0.02, "binding_energy_eV": {"r²SCAN+rVV10": -0.18, "rev-vdW-DF2": -0.12, "optB88-vdW": -0.13, "spread": "0.06 eV (33%)"}, "vibrations": "calculated", "desorption": {"log10_rate_constant_per_second": {"r²SCAN+rVV10": ["at once", "at once", "at once"], "rev-vdW-DF2": ["at once", "at once", "at once"], "optB88-vdW": ["at once", "at once", "at once"]}}}, "fastest_reaction_by_r²SCAN+rVV10_at_400_C": {"equation": "H₂ → H* + H*, on the face's metal atoms", "doubts": ["Some of these results are doubtful; see the notes after them."], "sort": "scission of its H–H bond on the face's metal atoms", "lengths_at_its_top_Å": {"H–H, parting": 1.4}, "bader_charge_of_the_gas's_atoms_at_its_end_e": -1.01, "barrier_eV": {"r²SCAN+rVV10": 1.18, "rev-vdW-DF2": 1.27, "optB88-vdW": 1.26, "spread": "0.09 eV (8%)"}, "top_eV": {"r²SCAN+rVV10": 1.01, "rev-vdW-DF2": 1.16, "optB88-vdW": 1.13, "spread": "0.15 eV (15%)"}, "reaction_energy_eV": {"r²SCAN+rVV10": 0.34, "rev-vdW-DF2": 0.64, "optB88-vdW": 0.52, "spread": "0.30 eV (88%)"}, "vibrations": "calculated", "log10_prefactor_per_second_at_400_C": 12.2, "notes_on_the_results": {"doubts": ["By r²SCAN+rVV10 at 400 °C its H could return within a second, so its rate holds only if that H is carried off."]}}, "log10_rate_of_the_fastest_reaction_per_site_per_second": {"r²SCAN+rVV10": [-5.1, -3.0, -1.7], "rev-vdW-DF2": [-6.6, -4.2, -2.6], "optB88-vdW": [-6.3, -4.0, -2.5], "spread": [1.5, 1.2, 0.9]}, "other_reactions": [{"equation": "H₂ → H* + H*, with one H going to the face's N", "r²SCAN+rVV10": {"top_eV": 0.68, "reaction_energy_eV": 0.59}, "notes_on_the_results": {"doubts": ["At 400 °C its product mostly falls back."]}}]}}, "co_reactant_on_what_the_precursor_leaves_at_250_C": {"SiO₂": {"the_fragment": "It's the product of O–H* + MoO₂Br₂ → O–MoO₂Br* + HBr. The fragment is taken as given. By r²SCAN+rVV10 at 250 °C and 10 Pa it forms at 10^-0.5 s⁻¹ for each site. An atom that is called the face's may be the fragment's.", "cell": "1.45 nm², 104 atoms before the gas, 1×1 k-points and 540 eV", "whole_molecule": {"held_by": "no bond or hydrogen bond, going by distances", "shortest_distances_Å": {"its H to the face's H": 2.07}, "bader_charge_of_the_bound_molecule_e": 0.01, "binding_energy_eV": {"r²SCAN+rVV10": -0.13, "rev-vdW-DF2": -0.15, "optB88-vdW": -0.17, "HSE06-D3(BJ)": -0.17, "ωB97M-V": -0.14, "spread": "0.04 eV (31%)"}, "vibrations": "calculated", "desorption": {"log10_prefactor_per_second_at_400_C": 12.8, "log10_rate_constant_per_second": {"r²SCAN+rVV10": [12.7, 12.7, 12.7], "rev-vdW-DF2": [12.5, 12.6, 12.6], "optB88-vdW": [12.3, 12.4, 12.5], "HSE06-D3(BJ)": [12.3, 12.5, 12.5], "ωB97M-V": [12.6, 12.6, 12.7], "spread": [0.4, 0.3, 0.2]}}}, "fastest_reaction_by_r²SCAN+rVV10_at_400_C": {"equation": "MoO₂Br* + H₂ → MoHO₂* + HBr", "sort": "transfer of its hydrogen to the fragment's Br", "reaction_energy_with_the_by_product_in_the_gas_eV": {"r²SCAN+rVV10": 1.45, "rev-vdW-DF2": 1.38, "optB88-vdW": 1.44, "HSE06-D3(BJ)": 1.31, "ωB97M-V": 1.21, "spread": "0.24 eV (17%)"}, "the_same_with_the_product_settled_to_a_lower_form_which_the_rates_do_not_use_eV": {"r²SCAN+rVV10": 1.07, "rev-vdW-DF2": 1.04, "optB88-vdW": 1.12, "HSE06-D3(BJ)": 0.94, "ωB97M-V": 0.86, "spread": "0.26 eV (24%)"}, "desorption_barrier_of_the_by_product_eV": {"r²SCAN+rVV10": 0.33, "rev-vdW-DF2": 0.3, "optB88-vdW": 0.32, "HSE06-D3(BJ)": 0.3, "ωB97M-V": 0.1, "spread": "0.23 eV (70%)"}, "vibrations": "calculated", "notes_on_the_results": {"doubts": ["Its energy rises all the way to its products, with no transition state."]}}, "log10_rate_of_the_fastest_reaction_per_site_per_second": {"r²SCAN+rVV10": [-7.6, -4.8, -3.0], "rev-vdW-DF2": [-7.0, -4.3, -2.7], "optB88-vdW": [-7.5, -4.7, -2.9], "HSE06-D3(BJ)": [-6.4, -3.8, -2.2], "ωB97M-V": [-6.8, -4.3, -2.6], "spread": [1.2, 1.0, 0.8]}, "other_reactions": [{"equation": "MoO₂Br* + H₂ → MoHOBr(OH)*", "doubts": ["Some of these results are doubtful; see the notes after them."], "r²SCAN+rVV10": {"top_eV": 1.3, "reaction_energy_eV": -0.04}, "notes_on_the_results": {"doubts": ["At 400 °C its product mostly falls back.", "Another proposed path, which might be lower, came to nothing in DFT."]}}]}}, "comparison": {"about": "These are calculated steps on ideal slabs, and no forecast of whether or where a film grows, even where the methods agree. A rule that we built on such steps called 22 of 50 published cases of selective deposition rightly (44%), where always saying “no selectivity” gets 25. What follows comes from the same states as the rates above. The precursor's uptake is how often an empty site gains it for at least a second. Where the bound molecule stays that long, every collision is assumed to count, less any that a calculated saddle before that state turns back. Otherwise it's the collisions times the chance of its likeliest reaction that leaves its central atom there. It has a range where a product can fall back or carry that atom off, or where the whole molecule, if it ignored its neighbours, would fill most sites but leaves within a second, as the further step that uses that state up takes a second or no time. Where r²SCAN+rVV10 has a by-product leave within that second, its calculated exit is the further step, and gives no range.", "log10_of_the_precursor's_uptake_on_TiN(100)_over_that_on_SiO₂": {"r²SCAN+rVV10": ["2.2 to 4.6", "2.8 to 4.7", "3.2 to 4.7"], "rev-vdW-DF2": ["3.4 to 6.5", "3.8 to 6.2", "4.0 to 6.0"], "optB88-vdW": ["2.3 to 5.2", "2.9 to 5.1", "3.2 to 5.1"], "spread": [1.9, 1.5, 1.3]}, "at_400_C": "By r²SCAN+rVV10, on TiN(100) the precursor binds by 4.9 eV and stays, and is assumed to be taken up at every collision, which is an upper limit, as any barrier on its way in is left out. On SiO₂ the precursor is taken up by reacting (O–H* + MoO₂Br₂ → O–MoO₂Br* + HBr), at about 10^-1 s⁻¹, or at about 10^1 s⁻¹ if the product of another path (O–H* + MoO₂Br₂ → O–MoOBr₂(OH)*), which can fall back, is used up at once. Its calculated uptake is at least tenfold faster on TiN(100) by all 3 methods."}, "run_times": {"about": "Measured hours of all the calculations that this pair draws on, most of which other records share. A card is a GPU.", "programs": ["dft", "dft", "PET-MAD-S 1.6.0", "simple-dftd3 1.7"], "r²SCAN+rVV10": {"core_hours": 251.55}, "rev-vdW-DF2": {"core_hours": 26.72}, "optB88-vdW": {"core_hours": 25.21}, "HSE06-D3(BJ)": {"core_hours": 5.14, "card_hours": 0.06}, "ωB97M-V": {"core_hours": 31.94, "card_hours": 0.12}, "searches, and other runs": {"core_hours": 150.23, "card_hours": 0.11}}}